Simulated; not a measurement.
{"formula": "Y3SBr7", "space_group": "P3m1", "property": "refractive index and optical absorption", "method": {"name": "r²SCAN+rVV10 by independent particles, moved to HSE06's gap, without excitons, local fields, phonons or spin–orbit coupling", "program": "dft", "known_error": "In our tests on 54 crystals with direct gaps over 1.2 eV, it missed the refractive index measured below the gap by 3% on average, while Abbe numbers were about a quarter too high, and absorption near the edge was often only half the measured."}, "notes": ["Local fields would lower the index and the absorption most for light polarised perpendicular to its layers. In our tests on four layered semiconductors, that index less the one within the layers was 0.2 to 0.6 too high, so a large birefringence may be half the real one, and a small one many times too small or of the wrong sign.", "The remaining notes are on the crystal's structure and ground state.", "The gap of a halide in r²SCAN+rVV10 is typically 25 to 35% too narrow, by our tests."], "caution": "Some of these results are doubtful; see the notes after them.", "structure": {"cell": {"a": 8.108, "c": 6.252}, "sites": [["Y", "3d", 0.1597, 0.8403, 0], ["S", "1a", 0, 0, 0.2177], ["Br", "1b", "1/3", "2/3", 0.7376], ["Br", "3d", 0.4968, 0.5032, 0.2393], ["Br", "3d", 0.8355, 0.1645, 0.7381]], "relaxed_in": "r²SCAN+rVV10", "starting_structure": "a calculated one, made by putting other elements into a structure from the Materials Project or the Crystallography Open Database and relaxing it with the learned potential PET-OMat"}, "values": {"refractive_index_at_long_wavelengths": 1.93, "electronic_permittivity": 3.73, "refractive_index_at_589_nm": 1.99, "refractive_index_at_589_nm_by_polarisation": {"across c": 2.01, "along c": 1.94}, "birefringence_at_long_wavelengths": 0.064, "birefringence_at_589_nm": 0.074, "abbe_number": 24, "onset_of_direct_absorption_at_1_per_μm_eV": 4.56, "onset_above_band_gap_eV": 0.26, "onset_of_direct_absorption_at_10_per_μm_eV": 4.83, "direct_absorption_at_589_nm_per_μm": 0, "efficiency_of_an_ideal_solar_cell_0.5_μm_thick_by_direct_absorption_percent": 0.0}, "ground_state": {"method": "r²SCAN+rVV10", "program": "dft", "energy_above_hull_meV_per_atom": 28, "magnetic_order": "none"}, "notes_on_the_results": {"notes": ["Every transition is moved up by 0.69 eV, which makes the least direct gap 4.29 eV, as in HSE06. That is also its band gap.", "The transition across r²SCAN+rVV10's least direct gap, at Γ, is weak: its Kane energy 2|p|²/m is 0.03 eV, as a mean over polarisations (0.05 across c and 0.00 along c). That is summed over the 2 transitions within about 0.03 eV of the lowest. The first transition at that point whose mean Kane energy is 1 eV or more lies 0.81 eV higher.", "The polarisations' onsets lie close together: their spread, from where one reaches 1 per μm to where all do, is 0.07 eV.", "Up to 11 eV, the mean ε₂, smoothed by 0.1 eV, has peaks of 3.1 at 5.2 eV, 5.2 at 6.0 eV and 5.4 at 8.5 eV.", "Spin–orbit coupling, which is left out, narrows the band gap by 0.08 eV, and may move the onsets by as much.", "The onsets share the error of HSE06's gap. In our tests on crystals other than halides to which it gave 4 to 6 eV, HSE06 missed 14 measured band gaps by 0.4 eV on average, nearly always too narrow, and 28 edges of absorption by as much, either way."]}, "run_times": {"this_property": ["HSE06 single point with band energies (11 atoms, 18 k-points, bands at 3 k-points): 21 s on 16 vCPUs (Intel Xeon).", "r²SCAN+rVV10 single point with independent-particle optics (11 atoms, 60 k-points, 121 bands, k·p interpolation between the k-points): 78 s on 4 vCPUs (Intel Xeon).", "r²SCAN+rVV10 single point with independent-particle optics (11 atoms, 60 k-points, 1 k-point for the optics, 45 empty bands): 51 s on 4 vCPUs (Intel Xeon).", "Together these used 14 vCPU-minutes."]}}